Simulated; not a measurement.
{"conductor": "CuAl2 (θ phase)", "space_group": "I4/mcm (140)", "shape": "a free-standing (100) film with both faces ending in Al that, as cut, lies 1.09 Å above the next layer, of Al", "atoms_in_the_bare_cut's_repeat": "Al16Cu6", "cover_on_the_upper_face": "Cl", "nominal_thickness_nm_at_r²SCAN's_lattice": 1.1, "series": ["The (100) films of CuAl2 (θ phase) with both faces ending in Al that, as cut, lies 1.09 Å above the next layer, of Al, with Cl on the upper face", "Covers on the 1.10 nm (100) film of CuAl2 (θ phase) with both faces ending in Al that, as cut, lies 1.09 Å above the next layer, of Al"], "about": "The ballistic conductance counts the channels that are open along the current, with the atoms at rest. It's the most that this perfect periodic structure could pass, with ideal contacts, and isn't a resistivity: a real line conducts far less once it's longer than a mean free path, and roughness can scatter its surface's states most.", "method": "Plane-wave PAW DFT in VASP, in r²SCAN, PBEsol and RPBE, at 450 eV, with the datasets Al, Cl and Cu, about 13 Å of vacuum and no dipole correction. The structure is r²SCAN's, and in PBEsol and RPBE it's scaled evenly to that method's own bulk volume, without being relaxed again. The self-consistent run, which gives the work function, has a Gaussian smearing of 0.06 eV, and k-points that span 60 Å or more. In its fixed potential we took the bands and their slopes at 80 k-points in r²SCAN. Our own script then continued each level linearly across its cell of that mesh, found the chemical potential at 300 K, and averaged the number of open channels over the electrons' energies. The bulk's values are calculated likewise, along the same direction. The nominal thickness is that of a layer that holds the conductor's atoms at the bulk's mean volume for an atom. The adsorption energy is over the bare film and half of a molecule of Cl2, at 0 K and with no zero-point energy, so a negative one binds. 1 fΩ m² is 10⁻¹⁵ Ω m², and one quantum is 77.5 µS.", "structure_found_by": "It's a flat cut through the crystal. It keeps r²SCAN's bulk lattice along its plane, in the shortest repeat. PBEsol relaxed all its atoms, both as cut and from a shaken start with no symmetry. The shaken one ended no lower, to within 7 meV, so r²SCAN then relaxed the other. Longer repeats and other packings weren't searched, so it needn't be the lowest form, and a real film might reconstruct or break up. One Cl atom in each repeat was then set on the upper face at 6 places in turn, and the whole film was shaken and relaxed in PBEsol. Those ended up to 0.61 eV apart, and r²SCAN relaxed the lowest, in any symmetry that it nearly had and that cost it no energy. It did the same for the next that was over 0.02 eV higher, and this is the lower of the two. Other coverages, other orders and starts beneath the face weren't tried. The cover has one atom in each repeat of the bare film, or 3.5 per nm². It's perfectly ordered, so it changes the bands but scatters nothing. Its atoms lie 4.8 Å apart, in rows that are 6.0 Å apart and run at 0° to [001] and 90° to [010]. r²SCAN's relaxation has 0.1 eV of smearing, and k-points that span 40 Å or more. With those it also tried a start with parallel moments and one with mixed signs. No moment of 0.1 μB stayed that lowers the cell by 3 meV, so the final runs start with no spin.", "tests": "Our sums gave free electrons' exact conductance within 1% in one, two and three dimensions, but they can miscount at a node or a small gap, usually upwards, unless the mesh there is very fine. Several metals' bulk conductances are within about 1% of those that a second code, our DFT code, gave by another method, and CoSi's and CuAl2's within 3%. A finer mesh moved most tested bulks' by at most about 1%. In seven films, of Cu, Ru, Mo, NiAl, MoP, CoSi and NbAs, a cutoff of 600 eV, 5 Å more vacuum, denser k-points or a finer mesh for the bands moved r²SCAN's conductance by at most 1.1%, its excess energy by 0.4% and its work function by 0.03 eV (0.7%). ", "lab_check": "The conductance hasn't been checked against measurements. The work functions missed our check, on 24 clean faces of ten elements, in films of 1.5 nm or more, against Derry, Kern and Worth's recommended values (as arXiv:1902.07811 quotes them). On average r²SCAN's were 0.28 eV (5.9%) off, PBEsol's 0.20 eV (4.2%) and RPBE's 0.41 eV (8.7%), mostly too low, where our mark was 5%. Their changes between faces were 38 to 43% off, against a mark of 35%, though about 89% had the right sign.", "doubts": ["Some of these results are doubtful; see the notes after them."], "results": {"r²SCAN": {"ballistic_conductance_along": {"[001]": {"in_quanta_of_2e2_over_h_per_nm_of_width": 11.9, "per_area_of_the_cross_section_per_fOhm_m2": 0.84, "the_bulk's_per_fOhm_m2": 1.11, "over_the_bulk's": 0.754, "over_the_bare_film's": 0.896, "quanta_with_the_chemical_potential_shifted_by_eV": {"-0.2": 12.2, "-0.1": 12.3, "+0.1": 10.7, "+0.2": 10.3}, "conductivity_over_the_bulk's_if_all_states_had_one_lifetime": 0.581}, "[010]": {"in_quanta_of_2e2_over_h_per_nm_of_width": 9.98, "per_area_of_the_cross_section_per_fOhm_m2": 0.704, "the_bulk's_per_fOhm_m2": 0.928, "over_the_bulk's": 0.758, "over_the_bare_film's": 0.857, "quanta_with_the_chemical_potential_shifted_by_eV": {"-0.2": 9.51, "-0.1": 10.1, "+0.1": 9.25, "+0.2": 9.67}, "conductivity_over_the_bulk's_if_all_states_had_one_lifetime": 0.584}}, "density_of_states_at_the_chemical_potential_per_eV_and_atom_of_the_conductor": 0.342, "the_bulk's_density_of_states": 0.309, "mean_of_the_two_faces'_work_functions_eV": 4.88, "adsorption_energy_eV_per_atom": -2.69}, "PBEsol": {"lengths_scaled_by": 1.0025, "ballistic_conductance_along": {"[001]": {"in_quanta_of_2e2_over_h_per_nm_of_width": 12.3, "per_area_of_the_cross_section_per_fOhm_m2": 0.867, "the_bulk's_per_fOhm_m2": 1.14, "over_the_bulk's": 0.758, "over_the_bare_film's": 0.856, "quanta_with_the_chemical_potential_shifted_by_eV": {"-0.2": 12.6, "-0.1": 12.8, "+0.1": 11.1, "+0.2": 10.7}, "conductivity_over_the_bulk's_if_all_states_had_one_lifetime": 0.597}, "[010]": {"in_quanta_of_2e2_over_h_per_nm_of_width": 10.2, "per_area_of_the_cross_section_per_fOhm_m2": 0.716, "the_bulk's_per_fOhm_m2": 0.954, "over_the_bulk's": 0.75, "over_the_bare_film's": 0.801, "quanta_with_the_chemical_potential_shifted_by_eV": {"-0.2": 10.1, "-0.1": 10.5, "+0.1": 9.8, "+0.2": 9.9}, "conductivity_over_the_bulk's_if_all_states_had_one_lifetime": 0.586}}, "density_of_states_at_the_chemical_potential_per_eV_and_atom_of_the_conductor": 0.356, "the_bulk's_density_of_states": 0.327, "mean_of_the_two_faces'_work_functions_eV": 4.82, "adsorption_energy_eV_per_atom": -2.39}, "RPBE": {"lengths_scaled_by": 1.0202, "ballistic_conductance_along": {"[001]": {"in_quanta_of_2e2_over_h_per_nm_of_width": 12.4, "per_area_of_the_cross_section_per_fOhm_m2": 0.857, "the_bulk's_per_fOhm_m2": 1.13, "over_the_bulk's": 0.759, "over_the_bare_film's": 0.857, "quanta_with_the_chemical_potential_shifted_by_eV": {"-0.2": 12.5, "-0.1": 12.8, "+0.1": 11.3, "+0.2": 10.7}, "conductivity_over_the_bulk's_if_all_states_had_one_lifetime": 0.597}, "[010]": {"in_quanta_of_2e2_over_h_per_nm_of_width": 10.5, "per_area_of_the_cross_section_per_fOhm_m2": 0.725, "the_bulk's_per_fOhm_m2": 0.943, "over_the_bulk's": 0.769, "over_the_bare_film's": 0.823, "quanta_with_the_chemical_potential_shifted_by_eV": {"-0.2": 9.91, "-0.1": 10.4, "+0.1": 10.1, "+0.2": 9.71}, "conductivity_over_the_bulk's_if_all_states_had_one_lifetime": 0.585}}, "density_of_states_at_the_chemical_potential_per_eV_and_atom_of_the_conductor": 0.368, "the_bulk's_density_of_states": 0.335, "mean_of_the_two_faces'_work_functions_eV": 4.75, "adsorption_energy_eV_per_atom": -2.41}}, "agreement_on_the_conductance_per_area": {"[001]": {"range_across_methods_as_percent_of_their_mean": 3, "it_is": "below the bulk's in every method"}, "[010]": {"range_across_methods_as_percent_of_their_mean": 3, "it_is": "below the bulk's in every method"}}, "inside_the_film": {"about": "In r²SCAN. The shares of the conductance along [001] weigh each state by its projections on the atoms' spheres, which favour d orbitals.", "layers": 11, "spacings_of_the_top_layers_in_the_bulk_and_here_A": [[1.089, 0.966], [0.954, 0.775], [0.954, 1.096]], "the_cover": {"atoms_per_nm2": 3.5, "height_over_the_conductor's_highest_atom_A": 2.07, "bonds_within_1.25_times_its_shortest_A": {"Al": [2.12]}, "percent_of_the_conductance": 1.4}, "percent_of_the_conductance_by_layer_from_the_top": [["Al2", 6.4], ["Al2", 6.5], ["Cu2", 15.3], ["Al2", 5.1], ["Al2", 6.0], ["Cu2", 15.6], ["Al2", 6.1], ["Al2", 6.2], ["Cu2", 16.9], ["Al2", 7.5], ["Al2", 7.0]]}, "structure_in_r²SCAN": {"repeat_A": [[4.7938, 0.0, 0.0], [0.0, 5.995, 0.0]], "currents'_directions": {"[001]": [1.0, 0.0, 0.0], "[010]": [0.0, -1.0, 0.0]}, "atoms_A": [["Al", 4.79, 0.877, 7.687], ["Al", 2.393, 4.954, 7.707], ["Al", 2.393, 2.004, 8.477], ["Al", 4.79, 3.897, 8.492], ["Cu", 3.59, 5.955, 9.713], ["Cu", 5.991, 5.955, 9.713], ["Al", 2.393, 3.882, 10.494], ["Al", 4.79, 2.032, 10.5], ["Al", 4.79, 5.014, 11.697], ["Al", 2.393, 0.937, 11.69], ["Cu", 5.991, 2.985, 12.549], ["Cu", 3.59, 2.985, 12.549], ["Al", 4.79, 0.97, 13.566], ["Al", 2.393, 5.028, 13.578], ["Al", 2.393, 2.031, 14.556], ["Al", 4.79, 4.038, 14.55], ["Cu", 3.597, 6.045, 15.649], ["Cu", 5.983, 6.045, 15.649], ["Al", 2.393, 3.984, 16.376], ["Al", 4.79, 2.151, 16.472], ["Al", 4.79, 4.743, 17.444], ["Al", 2.393, 1.491, 17.335], ["Cl", -0.004, 5.202, 19.517]]}, "notes_on_the_results": {"doubts": ["An atom moved by 0.7 Å from the bare film, so this has partly rebuilt itself, and may no longer have the named faces or the crystal's packing."]}, "run_times": ["r²SCAN relaxation of a bulk crystal, in VASP, 4 runs (1 to 6 atoms): 12 to 274 s each on 16 vCPUs (AMD EPYC).", "r²SCAN bands of a bulk crystal, in VASP (6 atoms): 454 s on 32 vCPUs (AMD EPYC).", "PBEsol relaxation of a bulk crystal, in VASP, 4 runs (1 to 6 atoms): 6 to 126 s each on 16 vCPUs (AMD EPYC).", "PBEsol bands of a bulk crystal, in VASP (6 atoms): 163 s on 32 vCPUs (AMD EPYC).", "RPBE relaxation of a bulk crystal, in VASP, 4 runs (1 to 6 atoms): 6 to 134 s each on 16 vCPUs (AMD EPYC).", "RPBE bands of a bulk crystal, in VASP (6 atoms): 176 s on 32 vCPUs (Intel Xeon).", "PBEsol relaxation of a film, in VASP, 10 runs (22 to 23 atoms): 168 to 2,880 s each on 32 vCPUs (AMD EPYC, Intel Xeon).", "r²SCAN relaxation of a film, in VASP, 3 runs (22 to 23 atoms): 525 to 2,785 s each on 32 vCPUs (AMD EPYC, Intel Xeon).", "r²SCAN single point of a film, in VASP, 7 runs (22 to 23 atoms): 543 to 1,443 s each on 32 vCPUs (AMD EPYC, Intel Xeon).", "r²SCAN bands of a film, in VASP, 2 runs (22 to 23 atoms): 1,204 to 2,261 s each on 32 vCPUs (AMD EPYC).", "r²SCAN single point of a bulk crystal, in VASP, 2 runs (1 to 6 atoms): 20 to 670 s each on 16 vCPUs (AMD EPYC, Intel Xeon).", "PBEsol bands of a film, in VASP, 2 runs (22 to 23 atoms): 561 to 705 s each on 32 vCPUs (Intel Xeon).", "PBEsol single point of a bulk crystal, in VASP, 2 runs (1 to 6 atoms): 5 to 186 s each on 16 vCPUs (AMD EPYC, Intel Xeon).", "RPBE bands of a film, in VASP, 2 runs (22 to 23 atoms): 762 to 1,021 s each on 32 vCPUs (AMD EPYC).", "RPBE single point of a bulk crystal, in VASP, 2 runs (1 to 6 atoms): 37 to 221 s each on 16 vCPUs (AMD EPYC).", "PBEsol relaxation of a film, in VASP, which ended unfinished, 3 runs (23 atoms): 1,832 to 2,268 s each on 32 vCPUs (AMD EPYC).", "r²SCAN relaxation of a molecule, in VASP, 2 runs (2 atoms): 20 to 36 s each on 16 vCPUs (Intel Xeon).", "r²SCAN single point of a molecule, in VASP (2 atoms): 18 s on 16 vCPUs (AMD EPYC).", "PBEsol single point of a film, in VASP (22 atoms): 187 s on 32 vCPUs (AMD EPYC).", "PBEsol relaxation of a molecule, in VASP, 2 runs (2 atoms): 10 to 11 s each on 16 vCPUs (Intel Xeon).", "PBEsol single point of a molecule, in VASP (2 atoms): 6 s on 16 vCPUs (Intel Xeon).", "RPBE single point of a film, in VASP (22 atoms): 163 s on 32 vCPUs (AMD EPYC).", "RPBE relaxation of a molecule, in VASP, 2 runs (2 atoms): 8 to 14 s each on 16 vCPUs (AMD EPYC).", "RPBE single point of a molecule, in VASP (2 atoms): 9 s on 16 vCPUs (AMD EPYC)."]}